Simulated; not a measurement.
{"formula": "CrNbO4", "space_group": "I4_1md", "property": "refractive index and optical absorption", "method": {"name": "r²SCAN+U by independent particles, moved to HSE06's gap, without excitons, local fields, phonons or spin–orbit coupling", "program": "dft", "known_error": "We have no test on magnets, and in our tests on 54 other crystals with direct gaps over 1.2 eV, it missed the refractive index measured below the gap by 3% on average."}, "notes": ["In a magnet one shift for all transitions is crude, and those within an ion's own shell, which colour many such crystals, are missing.", "The onsets share the error of HSE06's gap. In our tests on 44 magnetic insulators of 3d metals, HSE06 missed the measured gap, mostly an edge of absorption, by 0.7 eV on average, and was usually too wide.", "The remaining notes are on the crystal's structure and ground state.", "In our tests on oxides, the gap in r²SCAN with a U missed measured ones by 0.5 eV on average, and was about as often too wide as too narrow.", "r²SCAN+U can choose the wrong magnetic order, or give one to a crystal that really has none."], "caution": "Some of these results are doubtful; see the notes after them.", "values": {"refractive_index_at_long_wavelengths": 2.31, "electronic_permittivity": 5.35, "refractive_index_at_589_nm": 2.4, "refractive_index_at_589_nm_by_polarisation": {"across c": 2.36, "along c": 2.47}, "birefringence_at_long_wavelengths": 0.104, "birefringence_at_589_nm": 0.106, "abbe_number": 20, "onset_of_direct_absorption_at_1_per_μm_eV": 3.81, "onset_above_band_gap_eV": 0.23, "onset_of_direct_absorption_at_10_per_μm_eV": 4.0, "direct_absorption_at_589_nm_per_μm": 0, "efficiency_of_an_ideal_solar_cell_0.5_μm_thick_by_direct_absorption_percent": 0.3}, "structure": {"cell": {"a": 6.589, "c": 6.025}, "sites": [["Cr", "4a", 0, 0, 0], ["Nb", "4a", 0, 0, 0.4891], ["O", "8b", 0, 0.1953, 0.753], ["O", "8b", 0, 0.1987, 0.2573]], "relaxed_in": "r²SCAN+U (U = 1 eV on Cr)", "starting_structure": "a calculated one from the Materials Project"}, "ground_state": {"method": "r²SCAN+U", "program": "dft", "energy_above_hull_meV_per_atom": 8, "magnetic_order": "antiferromagnetic"}, "notes_on_the_results": {"notes": ["Every transition is moved up by 1.31 eV, which makes the least direct gap 3.61 eV, as in HSE06. The band gap in HSE06 is 3.58 eV, and without phonons nothing is absorbed between the two.", "The transition across r²SCAN+U's least direct gap is forbidden or nearly so: its Kane energy 2|p|²/m is under 0.01 eV. The first transition at that point whose mean Kane energy is 1 eV or more lies 2.27 eV higher.", "The polarisations' onsets lie close together: their spread, from where one reaches 1 per μm to where all do, is 0.03 eV.", "Up to 11 eV, the mean ε₂, smoothed by 0.1 eV, has a peak of 7.5 at 6.7 eV.", "The order of its spins splits polarisations that the given structure makes alike, so the spread of the onsets is unsure, and the birefringence may owe something to that order.", "The remaining notes are on the crystal's structure and ground state.", "The crystal lies 8 meV per atom above another structure of this formula, one from Alexandria in space group C2/m."]}, "run_times": {"this_property": ["HSE06 single point with band energies (24 atoms, 30 k-points, bands at 9 k-points, spin-polarised): 47 s on 16 vCPUs (Intel Xeon 6975P-C).", "r²SCAN+U single point with independent-particle optics (24 atoms, 180 k-points, 204 bands, k·p interpolation between the k-points, spin-polarised): 2.5 min on 16 vCPUs (AMD EPYC).", "r²SCAN+U single point with independent-particle optics (24 atoms, 180 k-points, 1 k-point for the optics, 73 empty bands, spin-polarised): 1.8 min on 16 vCPUs (AMD EPYC).", "Together these used 80 vCPU-minutes."]}}